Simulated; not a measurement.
{"material": "YTe on Si(111)", "family": "metallic compounds on silicon and germanium", "design": {"semiconductor": "Si", "face": "(111)", "contact": "YTe"}, "name": "YTe on Si(111)", "semiconductor": "Si", "semiconductor_face": "(111)", "contact": "YTe", "contact_structure": "relaxed from COD 9008769", "contact_space_group": "Fm-3m", "spin": "none, so any magnetic order is left out", "terminating_element": null, "segregated_element": null, "method": "Periodic cells of alternating semiconductor and contact, each with two interfaces and its own orientation of the contact, which takes the strain. The learned potential PET-MAD chose each cell's endings and arrangement. Our DFT code then relaxed all but the semiconductor's middle in r²SCAN (PAW, 480 eV). A barrier joins r²SCAN's Fermi level to the bulk's HSE06 band edges through the electrostatic potential in that middle, with spin–orbit coupling in the valence edge. It and the interface energy are means of the cell's two interfaces. The interface energy is against the bulk semiconductor and the strained contact, whose strain energy is the learned potential's, at the chemical potentials given, which are in the middle of any range that is left free, and against the pure element for any added atoms. That with no reservoir has each cell at the potentials that favour it least, of those that the two crystals allow. A relaxation has settled once its forces are under 0.12 eV/Å and the next step promises under 0.03 eV, or once they are under 0.35 eV/Å and two steps have gained under 0.03 eV.", "check_against_measurements": {"summary": "This method failed its comparison with measurements on such contacts. Against published barriers of 12 compound contacts on Si and Ge, half of them sputtered nitrides and most with one reading, it was 0.30 eV off (root mean square). The difference between two contacts was 0.36 eV off, which is worse than the 0.26 eV of predicting none, and had the right sign in only 7 of 18 pairs that differ by 0.2 eV or more. Three of the nitrides, including the worst miss, had an amorphous layer at the interface, which the calculation lacks, but it fails without them too. SiGe and interface energies are unchecked. So these values are this method's, and aren't known to be a real contact's.", "properties": {}}, "notes": ["with one cell, the barrier is that of the arrangement found, and another search could give a different one", "every interface is clean and at 0 K; the search lets the outer 3 to 4 Å of each crystal mix, which for a reactive metal can take up most or all of the contact, as that may be only 11 Å thick", "the search is short and can miss the lowest arrangement, and the barriers have no image lowering or band bending", "the k-mesh is shifted to leave out the zone's centre, so states at a band's very edge aren't sampled; a negative barrier means that the Fermi level lies in the band, and its size is rough", "VASP supplied the band edges' small steps from the k-mesh to the true extrema, and the spin–orbit shift"], "electron_barrier_eV": 0.63, "hole_barrier_eV": 0.49, "hse06_band_gap_eV": 1.12, "interface_energy_J_per_m2": 0.43, "interface_energy_with_no_reservoir_J_per_m2": 0.67, "values_are": "means over the cells", "cells_without_a_result": 0, "barrier_standard_error_eV": 0.14, "barrier_standard_error_is": "from the 0.14 eV by which such a contact's cells usually scatter", "chemical_potentials_against_the_elements_eV": {"Si": 0.0, "Y": -1.54, "Te": -1.54}, "cells": [{"contact_face": "(111)", "contact_strains_percent": [1.9, 1.9], "area_angstrom2": 51.3, "formula": "Si64Te12Y13", "electron_barrier_eV": 0.63, "hole_barrier_eV": 0.49, "interface_energy_J_per_m2": 0.43, "k_mesh": [4, 4, 1], "largest_force_eV_per_angstrom": 0.029, "relaxation_settled": true, "thickest_mixed_layer_angstrom": 0.0, "contact_atoms": 25, "contact_atoms_over_3.6_angstrom_from_the_semiconductors": 21, "structure_from_the_learned_potential": {"lattice_angstrom": [[7.693, 0.0, 0.0], [-3.846, 6.662, 0.0], [-2.587, 0.005, 40.832]], "species": ["Te", "Te", "Te", "Y", "Y", "Si", "Si", "Si", "Si", "Si", "Si", "Si", "Si", "Si", "Si", "Si", "Si", "Si", "Si", "Si", "Si", "Si", "Si", "Si", "Si", "Si", "Si", "Si", "Si", "Si", "Si", "Si", "Si", "Si", "Si", "Si", "Si", "Si", "Si", "Si", "Si", "Si", "Si", "Si", "Si", "Si", "Si", "Si", "Si", "Si", "Si", "Si", "Si", "Si", "Si", "Si", "Si", "Si", "Si", "Si", "Si", "Si", "Si", "Si", "Si", "Si", "Si", "Si", "Si", "Y", "Y", "Te", "Te", "Te", "Y", "Y", "Y", "Te", "Te", "Te", "Y", "Y", "Y", "Te", "Te", "Te", "Y", "Y", "Y"], "cartesian_positions_angstrom": [[7.07, 1.073, -15.2], [-0.616, 5.596, -15.203], [3.182, 3.337, -15.204], [5.778, 3.336, -13.481], [1.936, 1.118, -13.211], [1.93, 5.55, -11.664], [-1.96, 5.526, -11.418], [3.907, 2.199, -11.416], [0.005, 2.27, -11.415], [0.06, 6.592, -10.641], [3.764, 6.651, -10.642], [1.969, 3.412, -10.641], [5.781, 3.334, -10.489], [-0.009, 6.661, -8.271], [0.01, 0.014, -8.271], [1.939, 3.321, -8.27], [5.777, 3.334, -8.16], [1.927, 1.112, -7.47], [5.767, 1.089, -7.463], [3.835, 4.461, -7.462], [0.031, 4.45, -7.462], [1.923, 1.11, -5.104], [0.0, 4.442, -5.104], [5.77, 1.11, -5.104], [3.846, 4.442, -5.104], [3.846, 2.221, -4.318], [1.923, 5.552, -4.318], [0.0, 2.221, -4.318], [-1.923, 5.552, -4.318], [3.846, 2.221, -1.963], [1.923, 5.552, -1.963], [0.0, 2.221, -1.963], [-1.923, 5.552, -1.963], [-1.923, 3.331, -1.178], [-3.846, 6.662, -1.178], [1.923, 3.331, -1.178], [0.0, 6.662, -1.178], [-1.923, 3.331, 1.178], [-3.846, 6.662, 1.178], [1.923, 3.331, 1.178], [0.0, 6.662, 1.178], [0.0, 4.442, 1.963], [1.923, 1.11, 1.963], [3.846, 4.442, 1.963], [5.77, 1.11, 1.963], [0.0, 4.442, 4.318], [1.923, 1.11, 4.318], [3.846, 4.442, 4.318], [5.77, 1.11, 4.318], [1.923, 5.552, 5.104], [3.846, 2.221, 5.104], [-1.923, 5.552, 5.104], [0.0, 2.221, 5.104], [-1.922, 5.576, 7.465], [0.011, 2.2, 7.465], [3.814, 2.212, 7.464], [1.916, 5.55, 7.469], [-1.931, 3.33, 8.158], [3.833, 6.644, 8.276], [1.906, 3.34, 8.274], [0.009, 6.662, 8.276], [5.756, 3.333, 10.491], [1.872, 3.247, 10.647], [0.079, 0.008, 10.647], [3.783, 0.075, 10.65], [-0.06, 4.463, 11.418], [5.802, 1.142, 11.419], [3.836, 4.385, 11.42], [1.91, 1.109, 11.674], [1.908, 5.554, 13.209], [5.755, 3.334, 13.484], [-3.229, 5.603, 15.199], [4.46, 1.077, 15.206], [0.653, 3.342, 15.21], [7.034, 1.135, 16.979], [3.21, 3.335, 16.931], [-0.669, 5.547, 16.984], [1.929, 5.538, 18.68], [1.924, 1.145, 18.684], [5.727, 3.338, 18.724], [0.616, 3.343, 20.408], [4.48, 5.637, 20.412], [4.476, 1.038, 20.412], [7.026, 1.14, 22.154], [3.213, 3.342, 22.103], [-0.667, 5.54, 22.156], [1.914, 5.545, 23.853], [1.922, 1.133, 23.848], [5.732, 3.34, 23.894]]}, "structure_relaxed_in_r2scan": {"lattice_angstrom": [[7.693, 0.0, 0.0], [-3.846, 6.662, 0.0], [-2.579, 0.021, 40.981]], "species": ["Te", "Te", "Te", "Y", "Y", "Si", "Si", "Si", "Si", "Si", "Si", "Si", "Si", "Si", "Si", "Si", "Si", "Si", "Si", "Si", "Si", "Si", "Si", "Si", "Si", "Si", "Si", "Si", "Si", "Si", "Si", "Si", "Si", "Si", "Si", "Si", "Si", "Si", "Si", "Si", "Si", "Si", "Si", "Si", "Si", "Si", "Si", "Si", "Si", "Si", "Si", "Si", "Si", "Si", "Si", "Si", "Si", "Si", "Si", "Si", "Si", "Si", "Si", "Si", "Si", "Si", "Si", "Si", "Si", "Y", "Y", "Te", "Te", "Te", "Y", "Y", "Y", "Te", "Te", "Te", "Y", "Y", "Y", "Te", "Te", "Te", "Y", "Y", "Y"], "cartesian_positions_angstrom": [[7.081, 1.118, -15.262], [-0.659, 5.566, -15.224], [3.22, 3.265, -15.26], [5.763, 3.321, -13.462], [1.931, 1.092, -13.132], [1.944, 5.545, -11.731], [-1.947, 5.517, -11.391], [3.894, 2.194, -11.397], [-0.005, 2.262, -11.395], [0.093, 6.58, -10.643], [3.758, 6.633, -10.643], [1.952, 3.426, -10.649], [5.771, 3.326, -10.482], [-0.008, 6.656, -8.28], [0.013, 0.013, -8.28], [1.936, 3.315, -8.284], [5.771, 3.326, -8.148], [1.928, 1.108, -7.468], [5.767, 1.078, -7.462], [3.826, 4.461, -7.465], [0.029, 4.446, -7.464], [1.923, 1.11, -5.104], [0.0, 4.442, -5.104], [5.77, 1.11, -5.104], [3.846, 4.442, -5.104], [3.846, 2.221, -4.318], [1.923, 5.552, -4.318], [0.0, 2.221, -4.318], [-1.923, 5.552, -4.318], [3.846, 2.221, -1.963], [1.923, 5.552, -1.963], [0.0, 2.221, -1.963], [-1.923, 5.552, -1.963], [-1.923, 3.331, -1.178], [-3.846, 6.662, -1.178], [1.923, 3.331, -1.178], [0.0, 6.662, -1.178], [-1.923, 3.331, 1.178], [-3.846, 6.662, 1.178], [1.923, 3.331, 1.178], [0.0, 6.662, 1.178], [0.0, 4.442, 1.963], [1.923, 1.11, 1.963], [3.846, 4.442, 1.963], [5.77, 1.11, 1.963], [0.0, 4.442, 4.318], [1.923, 1.11, 4.318], [3.846, 4.442, 4.318], [5.77, 1.11, 4.318], [1.923, 5.552, 5.104], [3.846, 2.221, 5.104], [-1.923, 5.552, 5.104], [0.0, 2.221, 5.104], [-1.921, 5.583, 7.462], [0.02, 2.202, 7.465], [3.816, 2.218, 7.463], [1.919, 5.554, 7.468], [-1.925, 3.336, 8.148], [3.834, 6.651, 8.28], [1.91, 3.346, 8.285], [0.008, 6.67, 8.28], [5.769, 3.336, 10.483], [1.894, 3.238, 10.65], [0.089, 0.029, 10.643], [3.755, 0.082, 10.643], [-0.048, 4.469, 11.398], [5.794, 1.146, 11.392], [3.853, 4.4, 11.396], [1.903, 1.118, 11.73], [1.916, 5.57, 13.13], [5.776, 3.341, 13.462], [-3.232, 5.548, 15.254], [4.502, 1.098, 15.217], [0.627, 3.396, 15.254], [7.085, 1.109, 16.996], [3.152, 3.281, 17.005], [-0.638, 5.655, 17.017], [1.946, 5.555, 18.743], [1.905, 1.154, 18.72], [5.737, 3.322, 18.763], [0.637, 3.347, 20.484], [4.59, 5.7, 20.477], [4.368, 0.982, 20.494], [7.015, 1.132, 22.227], [3.223, 3.362, 22.21], [-0.639, 5.531, 22.25], [1.872, 5.572, 23.976], [1.908, 1.03, 23.956], [5.807, 3.408, 23.968]]}}], "notes_on_the_results": {"notes": ["the search could add or remove atoms at the chemical potentials given, as if from a reservoir, and the interface energy includes what that gained; had the two crystals been their only source, with pure elements left over, the same cells would give 0.67 J/m², or less if those elements reacted in turn"]}, "run_times": ["structure search with the learned potential PET-MAD (89 atoms): 556 s on 16 vCPUs (AMD EPYC).", "r²SCAN relaxation in our DFT code (89 atoms): 73 s on 16 vCPUs (AMD EPYC).", "r²SCAN single point in our DFT code (89 atoms): 139 s on 16 vCPUs (AMD EPYC)."]}